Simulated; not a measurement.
{"property": "hyperfine couplings of a paramagnetic defect, as ESR and ENDOR would see them", "host": "rock-salt MgO", "formula": "MgO", "defect": "Ga on a site of Mg next to a vacancy of O", "symbol": "Ga_Mg–v_O", "charge": 0, "spin_S": "1/2", "method": "Every coupling is calculated by DFT, and not measured, in the plane-wave PAW program VASP 6.6.1 (a patched build), with the tensors as in Szász, Hornos, Marsman and Gali (Phys. Rev. B 88, 075202). Each is under its method's name: the screened hybrid HSE06; DD-PBE0, an unscreened hybrid with a share of 1/ε∞ = 0.333 of exact exchange (with ε∞ from r²SCAN in our DFT code); the meta-GGA r²SCAN; or the GGA PBEsol. With less exact exchange a trapped carrier tends to spread further. The cell has 160 sites, on r²SCAN's lattice from our DFT code, with the Γ point alone, a cutoff of 405 eV and the PAW files Ga_d_GW, Mg_pv and O. The starting structure and the spin came from an earlier search over sites, shapes and spins, in r²SCAN and HSE06 in our DFT code. HSE06 relaxed it at that spin, aiming at forces under 0.05 eV/Å. Each method was then made self-consistent at that one structure and spin, from HSE06's orbitals. The contact term includes VASP's perturbative term for the core's polarisation at O, which VASP finds with a GGA's potential in every method. It leaves out the frozen core's polarisation at Ga and Mg. The calculation is scalar-relativistic, with no spin–orbit coupling, and so has no g shift and no orbital term. It has no vibrations either. Nuclear spins, moments and abundances are from EasySpin's table, after Stone (IAEA INDC(NDS)-0658 and 0650).", "lab_check": "For nuclei other than transition-metal guests' own, the method passed its check against 73 measured couplings of 45 centres: HSE06's median error in a coupling's size was 7%, with 65 within 30%. DD-PBE0's was 7%, r²SCAN's 10% and PBEsol's 19%. HSE06's median error in 16 measured quadrupole couplings' sizes was 8%, and 58 of 71 centres had the point group of their source's model. Signs weren't checked, and many of the measured values were read from abstracts or from others' tables. Another 8 measured centres have no finished calculation.", "known_error": "In tests in HSE06 on a few centres, the largest coupling of the atom with the most spin changed by up to 7% in a cell twice as large (5 centres, in SiC, AlN, Si₃N₄ and HfO₂), by up to 3% with a higher cutoff and finer grids (9 centres), and by under 1% when relaxed further (10). In the first two of those tests, weaker couplings changed by up to 11% and 6%. All of those were at the Γ point. For five more centres in smaller cells of InGaZnO₄, In₂O₃ and ZnO, three of them at a mean-value point, the higher cutoff and finer grids changed none by over 4%. In narrower gaps the spin reaches further, and the errors are larger: for Se⁺ in Si, in PBEsol, 512 sites on a mesh changed the nearest Si's coupling by about 20%, and a weaker one by over a factor of two. Each PAW file was tested on a few small radicals or free ions, against all-electron X2C in PySCF in the same functional, with the coupling's operator by our own code. Each isotope below has VASP's error in a for the worst test with s-like spin, and for the worst with pure p or d spin, whose a comes from polarisation alone, where there was such a test. Those errors are percentages of the all-electron HSE06 value, and a positive one lies on the side away from zero. With p or d spin, much of r²SCAN's and PBEsol's difference from HSE06 in a is this error in the core's treatment, so b and the atoms' spins compare the functionals more fairly. The field gradients weren't tested in that way. Quadrupole couplings of B, Zn, Ga, Ge and In may be somewhat off. Searching 61 defects again, with three times the random moves, found a lower state at 7 of their 183 stable charges (4%).", "definitions": "Couplings are for H = S·A·I, with the state's whole spin S, and include the sign of the isotope's magnetic moment. The isotropic part a is the contact term. The axial part b is half of the dipolar principal value of largest size, so an axial tensor has a + 2b along its axis and a − b across it. At g = 2, 28.0 MHz splits a line by 1 mT. Vzz is the electric field gradient's principal value of largest size, and η is |Vxx − Vyy|/|Vzz|. In the methods other than HSE06, b and Vzz are from the principal values whose axes lie nearest to HSE06's. An atom's spin is the net spin, in electrons, of all the space that is nearer to it than to any other atom, so a vacancy's is shared among its neighbours. The parts by angular momentum are those within its PAW sphere, which misses much of a diffuse orbital and can take in some of a neighbour's. Places are in Å from the defect's middle. They and the axes are in the Cartesian frame of the primitive cell below. A small v is a vacancy.", "structure_in_HSE06": {"in_words": "One Ga lies on a 6-fold site of Mg, with 5 O at 2.23 to 2.34 Å and 4 Mg at 2.86 Å. A 6-fold site of O is empty, 1.88 Å from the Ga.", "atoms_as_element_x_y_z_spin": ["Ga 0.00 0.00 -0.94 0.24", "Mg 0.00 0.00 3.09 0.18", "Mg 2.16 0.00 0.94 0.05", "Mg -2.16 0.00 0.93 0.05", "Mg 0.00 -2.16 0.94 0.05", "Mg 0.00 2.16 0.94 0.05", "O 2.22 0.00 -1.18 0.04", "O -2.22 0.00 -1.18 0.04", "O 0.00 2.22 -1.18 0.04", "O 0.00 -2.22 -1.18 0.04", "O 0.00 0.00 -3.28 0.05"]}, "spin_on_all_atoms_by_element": {"HSE06": {"Ga": 0.24, "Mg": 0.42, "O": 0.34}, "DD-PBE0": {"Ga": 0.24, "Mg": 0.42, "O": 0.34}, "r²SCAN": {"Ga": 0.22, "Mg": 0.44, "O": 0.34}, "PBEsol": {"Ga": 0.23, "Mg": 0.41, "O": 0.36}}, "isotopes": {"⁶⁹Ga": {"I": "3/2", "γ/2π_MHz/T": 10.248, "Q_barn": 0.171, "natural_abundance_percent": 60.108, "tests_on_radicals": {"with s-like spin": {"all_electron_a_in_HSE06_MHz": 1783, "VASP's_error_percent": {"HSE06": -1, "r²SCAN": -3, "PBEsol": 0}}, "with pure p spin": {"all_electron_a_in_HSE06_MHz": -310, "VASP's_error_percent": {"HSE06": 22, "r²SCAN": 31, "PBEsol": 5}}, "VASP's_error_in_b_in_HSE06_percent": -2}}, "¹⁷O": {"I": "5/2", "γ/2π_MHz/T": -5.774, "Q_barn": -0.0256, "natural_abundance_percent": 0.038, "tests_on_radicals": {"with s-like spin": {"all_electron_a_in_HSE06_MHz": -275, "VASP's_error_percent": {"HSE06": 3, "r²SCAN": 15, "PBEsol": 6}}, "with pure p spin": {"all_electron_a_in_HSE06_MHz": -58.8, "VASP's_error_percent": {"HSE06": 5, "r²SCAN": 69, "PBEsol": 19}}, "VASP's_error_in_b_in_HSE06_percent": 2}}, "²⁵Mg": {"I": "5/2", "γ/2π_MHz/T": -2.608, "Q_barn": 0.199, "natural_abundance_percent": 10.0, "tests_on_radicals": {"with s-like spin": {"all_electron_a_in_HSE06_MHz": -177, "VASP's_error_percent": {"HSE06": 0, "r²SCAN": -6, "PBEsol": 0}}, "VASP's_error_in_b_in_HSE06_percent": 1}}}, "about_the_shells": "No symmetry was imposed on the runs. The approximate point group has those of the crystal's operations that keep the nearby atoms within 0.07 Å (0.2 Å in a flexible network, if its bonds match), and the main spins and their couplings within 15%, in HSE06 or on a mesh if one was run. Spins and tensors are averaged over it, since the supercell and its k-point often have less symmetry than the defect. Where they split like nuclei by more than that, the group found is too low. A shell is the nuclei of one element that lie about as far from the defect's middle and whose principal values match within about 5% of the largest, by symmetry or by chance. Its values are their mean, and its place, neighbours and axis are those of one of them. Only the defect's own atoms, those with the most spin and the most strongly coupled are given, and none that lies nearly as close to the defect's image in the next cell. The values are for one frozen structure, whose spin can be gathered on fewer atoms than ESR finds. A real centre that hops or tunnels between like distortions shows their average, and one on another of the host's sites may differ.", "approximate_point_group": "C4v", "shells": [{"nucleus": "⁶⁹Ga", "count": 1, "role": "the defect's own and the one with the most spin in HSE06", "place_Å": "0.00 0.00 -0.94", "neighbours": "5 O at 2.23 to 2.34 Å", "spin_on_each_atom": {"HSE06": 0.236, "DD-PBE0": 0.237, "r²SCAN": 0.224, "PBEsol": 0.232}, "spin_in_its_sphere_in_HSE06": {"s": 0.262, "p": -0.006, "d": -0.002}, "isotropic_a_MHz": {"HSE06": 5500, "DD-PBE0": 5705, "r²SCAN": 5274, "PBEsol": 4920}, "axial_b_MHz": {"HSE06": -6.59, "DD-PBE0": -8.33, "r²SCAN": -7.1, "PBEsol": 0.04}, "principal_values_in_HSE06_MHz": [5507, 5507, 5487], "quadrupole_coupling_eQVzz/h_MHz": {"HSE06": -17.7, "DD-PBE0": -18.5, "r²SCAN": -18.0, "PBEsol": -15.0}, "η_in_HSE06": 0.0}, {"nucleus": "¹⁷O", "count": 1, "place_Å": "0.00 0.00 -3.28", "from_the_nearest_atom_with_the_most_spin_Å": 2.34, "neighbours": "5 Mg at 2.09 to 2.10 Å and 1 Ga at 2.34 Å", "spin_on_each_atom": {"HSE06": 0.047, "DD-PBE0": 0.046, "r²SCAN": 0.044, "PBEsol": 0.051}, "spin_in_its_sphere_in_HSE06": {"s": 0.007, "p": 0.03}, "isotropic_a_MHz": {"HSE06": -62.6, "DD-PBE0": -63.2, "r²SCAN": -60.6, "PBEsol": -62.1}, "core's_part_of_a_in_HSE06_MHz": 4.25, "axial_b_MHz": {"HSE06": -6.47, "DD-PBE0": -6.54, "r²SCAN": -6.18, "PBEsol": -6.61}, "principal_values_in_HSE06_MHz": [-75.6, -56.2, -56.2], "axis_of_b_in_HSE06": "0.00 0.00 1.00", "quadrupole_coupling_eQVzz/h_MHz": {"HSE06": -0.96, "DD-PBE0": -0.96, "r²SCAN": -1.05, "PBEsol": -0.97}, "η_in_HSE06": 0.0}, {"nucleus": "¹⁷O", "count": 4, "place_Å": "2.22 0.00 -1.18", "from_the_nearest_atom_with_the_most_spin_Å": 2.23, "neighbours": "5 Mg at 2.03 to 2.11 Å and 1 Ga at 2.23 Å", "spin_on_each_atom": {"HSE06": 0.04, "DD-PBE0": 0.041, "r²SCAN": 0.038, "PBEsol": 0.042}, "spin_in_its_sphere_in_HSE06": {"s": 0.006, "p": 0.028}, "isotropic_a_MHz": {"HSE06": -53.3, "DD-PBE0": -55.2, "r²SCAN": -52.3, "PBEsol": -48.3}, "core's_part_of_a_in_HSE06_MHz": 4.11, "axial_b_MHz": {"HSE06": -6.47, "DD-PBE0": -6.65, "r²SCAN": -6.16, "PBEsol": -6.17}, "principal_values_in_HSE06_MHz": [-66.2, -47.1, -46.6], "axis_of_b_in_HSE06": "1.00 0.00 0.06", "quadrupole_coupling_eQVzz/h_MHz": {"HSE06": -0.41, "DD-PBE0": -0.38, "r²SCAN": -0.45, "PBEsol": -0.51}, "η_in_HSE06": 0.43}, {"nucleus": "²⁵Mg", "count": 1, "place_Å": "0.00 0.00 3.09", "from_the_nearest_atom_with_the_most_spin_Å": 4.03, "neighbours": "5 O at 2.06 to 2.11 Å", "spin_on_each_atom": {"HSE06": 0.183, "DD-PBE0": 0.185, "r²SCAN": 0.195, "PBEsol": 0.163}, "spin_in_its_sphere_in_HSE06": {"s": 0.018, "p": 0.015, "d": 0.004}, "isotropic_a_MHz": {"HSE06": -43.0, "DD-PBE0": -43.1, "r²SCAN": -43.9, "PBEsol": -40.7}, "axial_b_MHz": {"HSE06": -2.51, "DD-PBE0": -2.55, "r²SCAN": -2.84, "PBEsol": -2.17}, "principal_values_in_HSE06_MHz": [-48.0, -40.5, -40.5], "axis_of_b_in_HSE06": "0.00 0.00 1.00", "quadrupole_coupling_eQVzz/h_MHz": {"HSE06": 0.12, "DD-PBE0": -0.02, "r²SCAN": -0.39, "PBEsol": 0.57}}, {"nucleus": "¹⁷O", "count": 4, "place_Å": "0.00 -2.11 3.05", "from_the_nearest_atom_with_the_most_spin_Å": 4.51, "neighbours": "6 Mg at 2.10 to 2.11 Å", "spin_on_each_atom": {"HSE06": 0.023, "DD-PBE0": 0.023, "r²SCAN": 0.024, "PBEsol": 0.023}, "spin_in_its_sphere_in_HSE06": {"s": 0.003, "p": 0.013}, "isotropic_a_MHz": {"HSE06": -28.2, "DD-PBE0": -28.5, "r²SCAN": -30.5, "PBEsol": -26.8}, "core's_part_of_a_in_HSE06_MHz": 1.87, "axial_b_MHz": {"HSE06": -2.94, "DD-PBE0": -2.99, "r²SCAN": -3.16, "PBEsol": -2.8}, "principal_values_in_HSE06_MHz": [-34.0, -25.3, -25.1], "axis_of_b_in_HSE06": "0.00 0.78 -0.63", "quadrupole_coupling_eQVzz/h_MHz": {"HSE06": -0.18, "DD-PBE0": -0.17, "r²SCAN": -0.2, "PBEsol": -0.2}, "η_in_HSE06": 0.95}, {"nucleus": "²⁵Mg", "count": 4, "place_Å": "2.16 0.00 0.94", "from_the_nearest_atom_with_the_most_spin_Å": 2.86, "neighbours": "5 O at 2.06 to 2.11 Å", "spin_on_each_atom": {"HSE06": 0.052, "DD-PBE0": 0.052, "r²SCAN": 0.054, "PBEsol": 0.051}, "spin_in_its_sphere_in_HSE06": {"s": 0.003, "p": 0.003, "d": 0.001}, "isotropic_a_MHz": {"HSE06": -6.43, "DD-PBE0": -6.36, "r²SCAN": -6.42, "PBEsol": -7.2}, "axial_b_MHz": {"HSE06": -0.75, "DD-PBE0": -0.75, "r²SCAN": -0.84, "PBEsol": -0.71}, "principal_values_in_HSE06_MHz": [-7.93, -5.69, -5.67], "axis_of_b_in_HSE06": "0.92 0.00 -0.40", "quadrupole_coupling_eQVzz/h_MHz": {"HSE06": 3.97, "DD-PBE0": 3.9, "r²SCAN": 3.9, "PBEsol": 3.85}, "η_in_HSE06": 0.14}, {"nucleus": "¹⁷O", "count": 4, "place_Å": "-2.09 -2.10 0.93", "from_the_nearest_atom_with_the_most_spin_Å": 3.5, "neighbours": "6 Mg at 2.10 to 2.12 Å", "spin_on_each_atom": {"HSE06": 0.006, "DD-PBE0": 0.006, "r²SCAN": 0.006, "PBEsol": 0.007}, "spin_in_its_sphere_in_HSE06": {"p": 0.003}, "isotropic_a_MHz": {"HSE06": -4.48, "DD-PBE0": -4.48, "r²SCAN": -4.91, "PBEsol": -4.53}, "core's_part_of_a_in_HSE06_MHz": 0.55, "axial_b_MHz": {"HSE06": -0.92, "DD-PBE0": -0.92, "r²SCAN": -1.04, "PBEsol": -0.94}, "principal_values_in_HSE06_MHz": [-6.33, -3.58, -3.54], "axis_of_b_in_HSE06": "0.62 0.62 0.47", "quadrupole_coupling_eQVzz/h_MHz": {"HSE06": -0.36, "DD-PBE0": -0.36, "r²SCAN": -0.38, "PBEsol": -0.38}, "η_in_HSE06": 0.61}, {"nucleus": "²⁵Mg", "count": 4, "place_Å": "4.24 0.00 -1.17", "from_the_nearest_atom_with_the_most_spin_Å": 4.25, "neighbours": "6 O at 2.03 to 2.12 Å", "spin_on_each_atom": {"HSE06": 0.004, "DD-PBE0": 0.004, "r²SCAN": 0.004, "PBEsol": 0.004}, "spin_in_its_sphere_in_HSE06": {"s": 0.001, "p": 0.001}, "isotropic_a_MHz": {"HSE06": -2.68, "DD-PBE0": -2.58, "r²SCAN": -2.56, "PBEsol": -3.08}, "axial_b_MHz": {"HSE06": -0.2, "DD-PBE0": -0.2, "r²SCAN": -0.2, "PBEsol": -0.21}, "principal_values_in_HSE06_MHz": [-3.09, -2.48, -2.47], "axis_of_b_in_HSE06": "1.00 0.00 -0.03", "quadrupole_coupling_eQVzz/h_MHz": {"HSE06": -4.16, "DD-PBE0": -4.17, "r²SCAN": -4.21, "PBEsol": -3.78}, "η_in_HSE06": 0.05}], "agreement_between_methods": {"about": "Each is against HSE06. The overlap is 1 − Σ|s − s′|/Σ(|s| + |s′|) over all atoms, and is 1 where their spins are the same. The counts and the mean are over the shells above that have a principal value of 5 MHz or more in HSE06, and the mean is of the changes' sizes, in the principal value whose axis lies nearest to that of HSE06's largest.", "DD-PBE0": {"overlap_of_the_atoms'_spins": 0.99, "shells_with_the_same_sign_of_a": "7 of 7", "same_strongest_shell": true, "mean_change_in_the_largest_principal_value_percent": 2}, "r²SCAN": {"overlap_of_the_atoms'_spins": 0.97, "shells_with_the_same_sign_of_a": "7 of 7", "same_strongest_shell": true, "mean_change_in_the_largest_principal_value_percent": 5}, "PBEsol": {"overlap_of_the_atoms'_spins": 0.97, "shells_with_the_same_sign_of_a": "7 of 7", "same_strongest_shell": true, "mean_change_in_the_largest_principal_value_percent": 6}}, "host_crystal": {"space_group": "Fm-3m", "primitive_cell_Å": ["2.1019 -2.1019 0.0000", "-2.1019 0.0000 -2.1019", "2.1019 2.1019 0.0000"], "supercell_matrix": [[1, 4, 5], [-1, -2, 3], [3, -2, -1]], "nearest_image_Å": 12.6}, "run_times": ["a rough start in PBEsol or PBEsol+U, an HSE06 relaxation, and the couplings in HSE06 and then in the three other methods, in VASP (159 atoms): 3,832 s on 16 vCPUs (AMD EPYC)."]}